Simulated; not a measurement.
{"property": "core-level binding energies and their shifts (XPS)", "surface": "Si(100)-(2×1), with one Cl on each dimer atom", "species": "MeCHO (acetaldehyde), after a reaction on the surface. Its O is bonded to 1 Si of the surface; 1 of its C is bonded to 1 Si of the surface. It has gone into one of the slab's bonds. Within the slab 1 Si–Si bond opened.", "structure_from": "r²SCAN+rVV10 in our DFT code relaxed it, after a search with a learned potential. That search was for the whole adsorbate and met this product on the way, so other products may lie lower, and the barrier to it wasn't calculated. In that functional it lies at -1.10 eV from the clean slab and the free adsorbate.", "series": ["Core levels of the products of the adsorption of aldehydes and ketones on Si(100)-(2×1), with one Cl on each dimer atom, changing the groups on the carbonyl", "Core levels of the products of the adsorption of MeCHO on Si(100), changing how the surface is ended"], "slab": "The slab was cut from the bulk crystal, with 7 atomic layers and an H-capped back. The lowest 2 layers and their H are held. Here its cell has 56 Si, 20 H, 8 Cl, 2 C and O in all, on 1.18 nm², which makes 0.85 of the added species per nm².", "definition": "A binding energy is the energy that takes one electron out of that atom's core shell, with the other electrons relaxed and the nuclei held, as in the main line of an X-ray photoelectron spectrum (XPS). It counts from the clean face's vacuum level, with the substrate's own lines held where they are on the clean face, as spectra are aligned in practice. A measured spectrum counts from the sample's Fermi level, and so lies several eV lower, so it's the distances between the lines here, the substrate's included, that compare with one. A shift is this line less the other, so that a positive one is a higher binding energy. Its initial-state part is the change in the depth of the shell's Kohn–Sham level without a hole, and its final-state part is the rest, which is negative where the hole is better screened. Satellites, multiplets and vibrations are left out.", "method": "Plane-wave PAW DFT in VASP 6.6.1, in r²SCAN, HSE06 and PBEsol, all on that one structure, with a cutoff of 450 eV, real-space projectors, Gaussian smearing of 0.05 eV, a shifted 2×2 mesh, and the Coulomb kernel cut off across the vacuum. The PAW files are Si_GW, H, Cl_GW, C and O. Each energy is the difference of two self-consistent total energies, with and without the hole (ΔSCF). The hole is spherical and has no spin, and the rest of the core is frozen. The runs have no spin. The electron leaves the slab. Our own classical correction turns the thin slab, with a hole in every cell, into a thick solid with one hole. It treats the hole as a charge in a layered dielectric (after Komsa and Pasquarello, Phys. Rev. Lett. 110, 095505, 2013), whose permittivity is the slab's own answer to a field in r²SCAN. With a hole the bands' fillings are held, with few or no empty bands, so VASP's warnings of too few bands and of their order are expected. The energy is minimised until a step gains under 3 meV, or for at most 16 steps (twice, if those still gain over 30), in PBEsol from the ground state's orbitals, and then in each other functional from the last one's. That aims at the state which grows out of the ground state, though where the hole pulls an empty level down, electrons can drift into it. HSE06 took one point of that mesh, plus r²SCAN's change from there to the whole mesh. Charges are Bader's, from critic2, and count the hole's own. They're only a rough guide to a shift, since a hole makes its atom's basin swell, and the border between two atoms of one element moves easily. So a species' gain of Bader electrons overstates what the hole draws from the slab, most of all where its atom is bonded to the surface. A bond here is a distance within about 0.4 Å of the sum of two covalent radii.", "scale": "The calculation gives only differences, so each functional is made to match one measured line of each element, which no shift depends on: O 1s at 539.9 eV in H2O gas (as given by Ozaki et al., 2016); C 1s at 290.84 eV in CH4 gas (as given by Wang and Chong, 2025); Si 2p3/2 at 107.1 eV in SiH4 gas (our estimate from the 107.3 eV that Ozaki et al., 2016 give for Si 2p, which we take for the doublet's centre).", "known_errors": "Our lab check was on bare and ended faces of Si, Ge, diamond and SiC, small organic molecules on Si and Ge, and bare III–V faces. r²SCAN missed 31 measured shifts between two lines of one element in one sample by 0.12 eV on average, or 25% of their mean size (HSE06 by 0.12 eV and PBEsol by 0.14 eV), and by 0.6 at most, and had the right sign in 24 of the 25 of 0.2 eV or more. It missed 6 distances between lines of unlike elements by 0.17 eV on average, or 0.06% (HSE06 by 0.16 eV and PBEsol by 0.24 eV), and by 0.3 at most. In a change of those from one species or surface to another it missed by 0.23 eV, or 25% of the changes' mean size. That met our own marks. On the molecules by which we chose the PAW files, r²SCAN's shifts differed on average from those of all-electron PySCF, whose whole core relaxes, by 0.03 eV for O (2%; 8 molecules; 0.05 eV in the final-state part alone), 0.05 eV for C (1%; 10 molecules; 0.03 eV in the final-state part alone) and 0.18 eV for Si (7%; 6 molecules; 0.11 eV in the final-state part alone). In tests on a few insulators and semiconductors, a line moved by 0.03 eV on average and 0.16 at most with the holes twice as far apart, at the same coverage (21 holes, in PBEsol); by 0.03 eV on average and 0.10 at most with a thicker slab (9 holes, in PBEsol); by 0.01 eV on average and 0.08 at most with a finer k-mesh (15 holes, in PBEsol); by 0.03 eV on average and 0.13 at most with a cutoff of 600 eV and exact projectors (9 holes, in r²SCAN). No shift of a surface species from a free molecule was checked against measurements, and such a one also has the error of the face's vacuum level. The lines are for this coverage, and include the field of the species in the other cells. In three PBEsol tests outside metals, a quarter of the coverage moved a line by 0.14 to 0.37 eV, or 14 to 27% of the species' change to the vacuum level. A line also depends on its structure: bonds 0.02 Å shorter moved one molecule's Hf 4f by 0.22 eV.", "substrate": {"about": "Its own lines are of a hole on one atom near the clean slab's middle, which is only 6 Å under its outermost atoms, moved by their initial-state shifts to the mean of that element's atoms there.", "binding_energy_eV": {"Si 2p3/2": {"r²SCAN": 104.93, "HSE06": 105.07, "PBEsol": 105.01}}, "standard_deviation_of_those_atoms'_levels_in_r²SCAN_eV": {"Si": 0.14}, "electronic_permittivity_in_the_slab's_middle_in_r²SCAN": 11.2, "change_of_the_vacuum_level_from_the_clean_face's_in_r²SCAN_eV": -0.32}, "lines": [{"line": "O 1s", "atom": "O1", "which_is": "O in C2H4O, bonded to C, and to Si of the surface", "atoms_like_it_with_itself": 1, "bond_lengths_ang": {"C": [1.44], "surface Si": [1.64]}, "height_over_the_clean_face's_outermost_heavy_atom_ang": -1.1, "binding_energy_eV": {"r²SCAN": 537.18, "HSE06": 537.18, "PBEsol": 537.22}, "shifts": [{"from": "free MeCHO's O bonded to C", "eV": {"r²SCAN": -1.28, "HSE06": -1.28, "PBEsol": -1.35}, "initial-state_part_in_r²SCAN_eV": 1.52, "final-state_part_in_r²SCAN_eV": -2.8}], "in_r²SCAN": {"bader_charge_without_and_with_the_hole_e": [-1.38, -0.82], "species'_gain_of_bader_electrons_with_the_hole": 0.33, "correction_for_the_hole's_images_already_included_eV": 2.57}}, {"line": "C 1s", "atom": "C2", "which_is": "C in C2H4O, bonded to H, O and C, and to Si of the surface", "atoms_like_it_with_itself": 1, "bond_lengths_ang": {"H": [1.1], "O": [1.44], "C": [1.51], "surface Si": [1.89]}, "height_over_the_clean_face's_outermost_heavy_atom_ang": -0.5, "binding_energy_eV": {"r²SCAN": 290.93, "HSE06": 291.03, "PBEsol": 290.92}, "shifts": [{"from": "free MeCHO's C bonded to H, O and C", "eV": {"r²SCAN": -3.14, "HSE06": -3.13, "PBEsol": -3.1}, "initial-state_part_in_r²SCAN_eV": -0.01, "final-state_part_in_r²SCAN_eV": -3.13}], "in_r²SCAN": {"bader_charge_without_and_with_the_hole_e": [-0.2, -0.86], "species'_gain_of_bader_electrons_with_the_hole": 0.39, "correction_for_the_hole's_images_already_included_eV": 2.63}}, {"line": "C 1s", "atom": "C3", "which_is": "C in C2H4O, bonded to 3 H and C", "atoms_like_it_with_itself": 1, "bond_lengths_ang": {"H": [1.09, 1.09, 1.09], "C": [1.51]}, "height_over_the_clean_face's_outermost_heavy_atom_ang": 0.9, "binding_energy_eV": {"r²SCAN": 289.9, "HSE06": 289.92, "PBEsol": 289.85}, "shifts": [{"from": "free MeCHO's C bonded to 3 H and C", "eV": {"r²SCAN": -1.58, "HSE06": -1.58, "PBEsol": -1.63}, "initial-state_part_in_r²SCAN_eV": 0.3, "final-state_part_in_r²SCAN_eV": -1.88}], "in_r²SCAN": {"bader_charge_without_and_with_the_hole_e": [0.03, -1.11], "species'_gain_of_bader_electrons_with_the_hole": 0.23, "correction_for_the_hole's_images_already_included_eV": 2.91}}, {"line": "Si 2p3/2", "atom": "Si4", "which_is": "surface Si bonded to Cl and 2 Si, and to C of the species", "atoms_like_it_with_itself": 1, "bond_lengths_ang": {"Cl": [2.05], "Si": [2.33, 2.37], "species C": [1.89]}, "height_over_the_clean_face's_outermost_heavy_atom_ang": -1.8, "binding_energy_eV": {"r²SCAN": 105.78, "HSE06": 105.91, "PBEsol": 105.75}, "shifts": [{"from": "the substrate's own line", "eV": {"r²SCAN": 0.85, "HSE06": 0.84, "PBEsol": 0.74}, "initial-state_part_in_r²SCAN_eV": 0.41, "final-state_part_in_r²SCAN_eV": 0.44}], "in_r²SCAN": {"bader_charge_without_and_with_the_hole_e": [1.39, 0.21], "correction_for_the_hole's_images_already_included_eV": 2.49}}, {"line": "Si 2p3/2", "atom": "Si5", "which_is": "surface Si bonded to Cl and 2 Si, and to O of the species", "atoms_like_it_with_itself": 1, "bond_lengths_ang": {"Cl": [2.05], "Si": [2.33, 2.36], "species O": [1.64]}, "height_over_the_clean_face's_outermost_heavy_atom_ang": -1.9, "binding_energy_eV": {"r²SCAN": 106.42, "HSE06": 106.55, "PBEsol": 106.33}, "shifts": [{"from": "the substrate's own line", "eV": {"r²SCAN": 1.49, "HSE06": 1.48, "PBEsol": 1.32}, "initial-state_part_in_r²SCAN_eV": 0.92, "final-state_part_in_r²SCAN_eV": 0.57}], "in_r²SCAN": {"bader_charge_without_and_with_the_hole_e": [1.49, 0.64], "correction_for_the_hole's_images_already_included_eV": 2.47}}], "agreement_of_the_functionals": {"shifts_whose_sign_they_agree_on": 5, "shifts_whose_sign_they_disagree_on": 0, "their_mean_span": "0.09 eV, or 5% of the shifts' mean size"}, "clean_face's_top_atoms'_binding_energies_in_r²SCAN_eV": ["Si bonded to Cl and 3 Si, 1.9 Å deep: 105.80", "Si bonded to 4 Si, 3.2 Å deep: 104.85"], "structure": {"about": "In Å, with z along the outward normal. The atoms with lines are numbered, and the rest of the species and the slab's nearest atoms follow.", "cell_ang": [[10.872, 0.0, 0.0], [0.0, 10.872, 0.0], [0.0, 0.0, 23.0]], "atoms": ["O1 0.00 0.00 0.00", "C2 -1.29 0.09 0.65", "C3 -1.13 0.69 2.03", "Si4 -2.19 1.11 -0.67", "Si5 0.56 -1.35 -0.73", "H -0.71 1.70 1.98", "H -0.47 0.06 2.62", "H -2.10 0.74 2.52", "H -1.73 -0.91 0.74", "Cl -3.54 2.25 0.36", "Cl 0.99 -2.63 0.81", "Si -3.47 -0.19 -2.11", "Si 2.04 -0.11 -2.04", "Si -0.85 -2.74 -2.02", "Si -0.74 2.50 -1.93", "Cl 0.67 4.00 1.18", "Cl -4.78 -1.34 1.08", "Si -4.36 -1.96 -0.84", "Si -2.65 -3.67 -0.80", "Cl -2.23 -4.13 1.17", "Si 2.83 1.73 -0.78"]}, "run_times": ["the ground state of a slab in VASP, in PBEsol and then r²SCAN, with its answer to a field (87 atoms): 401 s on 16 vCPUs (AMD EPYC).", "the ground state of a slab in VASP, in PBEsol and then r²SCAN and then HSE06 (87 atoms): 453 s on 16 vCPUs (AMD EPYC).", "a core hole of a slab in VASP, in PBEsol and then r²SCAN, 5 runs (87 atoms): 200 to 316 s each on 16 vCPUs (AMD EPYC).", "a core hole of a slab in VASP, in PBEsol and then r²SCAN and then HSE06, 5 runs (87 atoms): 262 to 488 s each on 16 vCPUs (AMD EPYC, Intel Xeon)."]}